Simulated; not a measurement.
{"formula": "InGa2Sb3", "space_group": "Cc", "property": "surface energy and band edges", "of": {"face": "(0 0 1)", "terminations": ["InGa2, with Sb at 0.81 Å beneath it as cut", "2 Sb, with Sb at 0.13 Å beneath it as cut"]}, "method": {"name": "r²SCAN+rVV10 on a slab", "program": "dft"}, "notes": ["The cut breaks 4.0 Ga–Sb (2.66 Å) and 2.0 In–Sb (2.80 Å) bonds per nm², for the two new faces together.", "The slab's two sides differ, so its energy and stress are their means, and any pair of numbers is in the order of the terminations.", "The slab is bare and stoichiometric. A learned potential (PET-OMat) chose its cut.", "The values leave out spin–orbit coupling.", "The remaining notes are on the crystal's structure and ground state.", "The ground state's two gaps alone don't show whether spin–orbit coupling has inverted the bands.", "With spin–orbit coupling a gap in r²SCAN+rVV10 is usually too narrow, unless the bands are inverted, so it needn't be nearer the real one than the gap without."], "caution": "Some of these results are doubtful; see the notes after them.", "structure": {"cell": {"a": 7.64, "b": 13.249, "c": 7.629, "beta": 109.3}, "sites": [["In", "4a", 0, 0.0855, 0], ["Ga", "4a", 0.0002, 0.4168, -0.0002], ["Ga", "4a", 0.4995, 0.246, 0.9993], ["Sb", "4a", 0.3652, 0.4079, 0.1119], ["Sb", "4a", 0.3684, 0.2412, 0.6294], ["Sb", "4a", 0.3898, 0.0817, 0.1312]], "relaxed_in": "r²SCAN+rVV10", "starting_structure": "a calculated one from the Alexandria database", "slab": {"atoms": 36, "thickness_A": 21.6, "surface_cell": {"a": 7.64, "b": 7.65, "gamma": 60.0}}}, "values": {"mean_surface_energy_J_per_m2": null, "ionisation_energy_eV": null, "electron_affinity_eV": null}, "ground_state": {"method": "r²SCAN+rVV10", "program": "dft", "energy_above_hull_meV_per_atom": 7, "magnetic_order": "none"}, "notes_on_the_results": {"notes": ["As cut, the slab seems to have an electric field inside, from a polar cut or from charge that passes between its sides, and it wasn't relaxed. Another termination of this face needn't have one. Such a field tilts a slab's levels, and makes its energy depend on its thickness. So its figures are unreliable, and none is given as a value.", "The remaining notes are on the crystal's structure and ground state.", "In r²SCAN+rVV10, a gap as narrow as this crystal's is often half the real one, or less."], "on_the_method": {"known_error": "None applies, since it gives no value."}}, "run_times": {"this_property": ["The learned potential PET-OMat, first guess at the structure, which DFT may not use (12 atoms): 8 s on 4 vCPUs (Intel Xeon).", "The learned potential PET-OMat, screening and relaxations of candidate slabs, 5 runs (at most 128 atoms): from 48 s (1 face) to 4.6 min (14 faces) on 16 vCPUs, summing to 9.3 min.", "r²SCAN+rVV10 relaxation in a fixed cell, 6 runs (9 k-points, cell with vacuum): from 29 s (24 atoms, 4 steps) to 1.9 min (60 atoms, 7 steps) on 16 vCPUs, summing to 7.2 min.", "r²SCAN+rVV10 single point, 8 runs: from 15 s (12 atoms, 80 k-points) to 6.8 min (12 atoms, 672 k-points) on 4 vCPUs, summing to 16 min.", "r²SCAN+rVV10 single point (36 atoms, 16 k-points, cell with vacuum): 4 s on one H100 GPU.", "r²SCAN+rVV10 single point, 25 runs: from 14 s (12 atoms, 96 k-points) to 7.5 min (72 atoms, 32 k-points, cell with vacuum) on 16 vCPUs (AMD EPYC), summing to 45 min.", "r²SCAN+rVV10 single point with band energies, 3 runs (cell with vacuum): from 75 s (36 atoms, 16 k-points, bands at 20 k-points) to 4.7 min (60 atoms, 12 k-points, bands at 17 k-points) on 16 vCPUs (AMD EPYC), summing to 9.1 min.", "r²SCAN+rVV10 single point with band energies, 2 runs (12 atoms, bands at 1 k-point): 18 s (36 k-points) and 21 s (4×4×4 k-mesh) on 4 vCPUs.", "HSE06 single point with band energies (12 atoms, 36 k-points, bands at 1 k-point): 40 s on 16 vCPUs (AMD EPYC).", "HSE06 single point, 3 runs (cell with vacuum): from 11 min (24 atoms, 9 k-points) to 35 min (36 atoms, 6 k-points) on 16 vCPUs (AMD EPYC), summing to 80 min.", "Together these used 42 vCPU-hours and 4 s of an H100.", "These runs were for 8 cuts of its faces together."]}}